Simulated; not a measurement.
{"formula": "NaLaMo2O8", "space_group": "I-4", "property": "band gap under pressure", "method": {"name": "r²SCAN, from cells of slightly less and more volume with the shape and atoms relaxed, at 0 K", "program": "dft", "known_error": "In our tests of r²SCAN on nine mostly stiff crystals without moments, the gap's dE/d ln V was on average 1.0 eV from the measured one and its dE/dP 7 meV per GPa, though a soft crystal's error per GPa can be many times that."}, "notes": ["The remaining notes are on the crystal's structure and ground state.", "In a wide-gap oxide of Ti, V, Nb, Ta, Mo or W, the gap in r²SCAN is typically 0 to 15% below the measured edge of absorption, by our tests."], "caution": "Some of these results are doubtful; see the notes after them.", "structure": {"cell": {"a": 5.343, "c": 11.607}, "sites": [["Na", "2a", 0, 0, 0], ["La", "2c", 0, 0.5, 0.25], ["Mo", "2b", 0, 0, 0.5], ["Mo", "2d", 0, 0.5, 0.75], ["O", "8g", 0.1421, 0.2351, 0.4142], ["O", "8g", 0.1464, 0.7392, 0.8321]], "relaxed_in": "r²SCAN", "starting_structure": "a calculated one from the Alexandria database"}, "values": {"gap_slope_with_pressure_meV_per_GPa": -1.9, "gap_slope_with_log_volume_eV": 0.14, "least_direct_gap_slope_with_log_volume_eV": 0.26, "hydrostatic_bulk_modulus_GPa": 71.0}, "ground_state": {"method": "r²SCAN", "program": "dft", "energy_above_hull_meV_per_atom": 0, "band_gap_eV": 3.94, "magnetic_order": "none"}, "notes_on_the_results": {"notes": ["With 2% less and more volume (steps of 0.02 in ln V), and the shape and atoms relaxed, the pressure changes by +1.49 and −1.35 GPa, which is a bulk modulus of 71.0 GPa. Each 1% of volume changes a by 0.29% and c by 0.41%.", "The r²SCAN gap changes by −3 meV when squeezed and by +3 meV when stretched, so dE/d ln V is 0.14 eV and dE/dP is −1.9 meV per GPa.", "The least direct gap changes by −8 meV when squeezed and by +3 meV when stretched, so its dE/d ln V is 0.26 eV and its dE/dP is −3.6 meV per GPa. The two sides differ, so that slope is rough.", "A slope of under 1 eV in the volume is within the method's error, so even its sign is unsure."]}, "run_times": {"this_property": ["r²SCAN relaxation in a fixed cell, 5 runs (12 atoms, 245 k-points): from 7 s (1 step) to 19 s (4 steps) on 16 vCPUs (Intel Xeon), summing to 67 s.", "r²SCAN single point with band energies, 3 runs (12 atoms, 75 k-points, bands at 25 k-points): 19 s each on 4 vCPUs (Intel Xeon), summing to 57 s.", "Together these used 22 vCPU-minutes."]}}